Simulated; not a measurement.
{"material": "amorphous Al₆₀Ca₄₀ oxide", "family": "silicate glasses and oxynitrides", "design": {"base": "Al", "second": "Ca", "second_percent": 40, "third": null, "third_percent": 0, "fourth": null, "fourth_percent": 0, "nitrogen": 0}, "nominal_atomic_percent": {"Al": 26.09, "Ca": 17.39, "O": 56.52}, "method": "One cell of this glass, which learned potentials quenched from the melt and DFT then relaxed. One cell's values scatter about the glass's. Springs kept the hot anions from pairing. So fast a quench leaves more disorder than a real glass has, and the composition may really crystallise or unmix. VASP then calculated the cells in r²SCAN+rVV10 at one k-point, without spin. A cell counts as relaxed if no force is over 0.15 eV/Å. A learned potential proposes how the ions follow a strain or a field, and directions in which it slides are pinned. That can leave one cell's modulus a fifth too high. The moduli are Voigt's averages, an upper bound. Neighbours are counted within 1.32 times the cation's usual distance to its three nearest anions, and their means are over the cations. The mean bond length averages each kind of bond's median. The formation energy is from the elements' crystals and molecules, whose runs had their own cutoff and k-meshes, with no correction. The electrons' responses are plain r²SCAN's. The spectrum is of independent electrons on a finer mesh, with the empty bands raised by HSE06's shift. Tauc's line is fitted where α is 30,000 to 200,000 per cm, and no gap is given where it ends well below the cells' lowest transitions. The index is at 633 nm, from ε∞ in a finite field, with that spectrum's dispersion.", "check_against_measurements": {"summary": "Against measurements on dense films and bulk glasses of oxides and oxynitrides, this method's mean error, and its root-mean-square error in a change, were: density 1% low and 5% (45 cases); Young's modulus 18% low and 21% (29 cases); index 1% high and 3% (34 cases); dielectric constant κ 3% low and 37% (76 cases); Tauc gap 13% low and 23% (31 cases, and 1 with no value). Over amorphous materials of all sorts, they were 1% high and 2% for 50 bond lengths, and 1% high and 13% for 53 coordination numbers. No formation energy or thermal conductivity was compared.", "properties": {"density": {"bar": "met", "least_change_taken_as_resolved": "12%"}, "Young's modulus": {"bar": "missed, with an error in a change of 21% (23% among films), against a bar of 11% and 64% for predicting no change", "least_change_taken_as_resolved": "26%"}, "refractive index": {"bar": "missed, with an error in a change of 4.1% among films, against a bar of 3.5% and 19% for predicting no change", "least_change_taken_as_resolved": "7%"}, "dielectric constant κ": {"bar": "missed, with an error in a change of 37% (45% among films), against a bar of 15% and 90% for predicting no change", "least_change_taken_as_resolved": "57%"}, "Tauc gap": {"bar": "missed, with an error in a change of 23%, against a bar of 9% and 39% for predicting no change", "least_change_taken_as_resolved": "26%"}, "mean bond length": {"bar": "missed, with an error in a change of 2.7% among films, against a bar of 2% and 22% for predicting no change", "least_change_taken_as_resolved": "4%"}, "mean coordination number": {"bar": "missed, with an error in a change of 13% (15% among films), against a bar of 10% and 69% for predicting no change", "least_change_taken_as_resolved": "17%"}}}, "atoms_in_the_cell": {"Al": 26, "Ca": 17, "O": 56}, "density_g_per_cm3": 2.976, "youngs_modulus_gpa": 90.972, "mean_coordination": 4.837, "mean_bond_length_angstrom": 2.075, "formation_energy_ev_per_atom": -3.275, "static_dielectric_constant": 10.871, "refractive_index": 1.702, "tauc_gap_ev": 5.189, "bulk_modulus_gpa": 83.431, "shear_modulus_gpa": 34.504, "electronic_dielectric_constant": 2.84, "hse06_gap_between_levels_at_gamma_ev": 4.891, "failures": [], "structure_from_the_learned_potential": {"cubic_cell_side_angstrom": 10.833, "positions_angstrom": {"Al": [[5.245, 5.217, 6.868], [8.366, 9.507, 7.964], [5.456, 3.781, 1.08], [6.042, 4.053, 4.093], [0.007, 5.512, 10.177], [1.546, 1.875, 8.779], [10.123, 5.468, 5.25], [6.479, 8.137, 1.798], [10.653, 3.897, 7.842], [4.054, 7.894, 6.159], [4.462, 9.45, 3.678], [2.496, 5.481, 5.246], [0.683, 4.67, 2.595], [4.724, 1.58, 3.083], [6.329, 10.05, 10.34], [9.068, 1.47, 7.52], [3.602, 8.836, 0.71], [1.438, 7.154, 0.753], [0.772, 0.231, 6.293], [7.938, 3.428, 6.011], [9.349, 10.146, 5.246], [9.056, 6.763, 7.612], [0.623, 9.638, 1.663], [2.03, 0.393, 3.554], [6.954, 1.781, 0.626], [8.606, 10.43, 1.863]], "Ca": [[1.249, 8.053, 4.32], [3.589, 10.441, 8.365], [6.907, 7.399, 5.263], [3.232, 2.448, 6.067], [2.229, 2.39, 0.859], [5.592, 2.383, 8.436], [9.934, 2.735, 0.052], [7.643, 4.587, 9.173], [5.603, 7.165, 9.275], [8.121, 5.588, 2.154], [8.674, 7.672, 10.431], [6.202, 0.27, 5.634], [3.881, 5.916, 2.421], [3.132, 4.506, 9.466], [0.968, 7.583, 7.643], [9.733, 1.958, 3.517], [0.129, 10.159, 9.666]], "O": [[9.673, 3.979, 6.153], [6.697, 7.01, 0.501], [7.409, 7.551, 3.105], [7.11, 9.141, 9.104], [0.791, 7.964, 2.172], [5.569, 2.081, 1.657], [9.861, 9.653, 0.849], [1.01, 5.47, 1.035], [2.918, 8.547, 7.303], [7.999, 9.581, 6.24], [8.467, 1.328, 1.387], [2.742, 9.633, 3.641], [1.816, 0.992, 5.154], [4.943, 2.709, 4.391], [1.091, 2.779, 7.326], [7.122, 9.7, 1.11], [3.821, 4.167, 0.757], [6.759, 4.187, 7.026], [5.671, 5.43, 5.053], [0.124, 9.467, 5.682], [0.71, 1.383, 10.251], [1.408, 0.204, 7.936], [2.01, 9.625, 0.52], [9.68, 8.338, 8.21], [4.663, 0.966, 7.041], [0.248, 3.057, 2.065], [10.135, 5.302, 3.512], [9.245, 5.327, 0.051], [5.107, 8.95, 5.217], [9.152, 0.107, 8.558], [3.464, 4.697, 6.503], [3.223, 7.035, 4.834], [0.892, 6.06, 5.798], [5.134, 4.889, 8.741], [9.32, 2.896, 8.548], [4.735, 8.515, 2.16], [0.51, 0.147, 2.753], [3.063, 1.435, 2.644], [10.275, 5.636, 8.237], [8.788, 10.528, 3.629], [0.793, 4.05, 9.557], [9.952, 0.911, 6.004], [5.392, 0.067, 3.524], [6.896, 3.46, 0.083], [5.252, 7.003, 7.047], [3.213, 2.203, 9.235], [7.595, 1.797, 6.664], [2.152, 4.844, 3.616], [7.715, 3.459, 4.263], [5.925, 4.744, 2.454], [6.425, 0.91, 10.057], [7.676, 6.635, 8.578], [9.009, 6.671, 5.881], [4.683, 9.418, 10.293], [3.178, 7.141, 0.513], [0.582, 7.237, 10.044]]}}, "structure_relaxed_by_dft": {"cubic_cell_side_angstrom": 10.834, "positions_angstrom": {"Al": [[5.26, 5.224, 6.872], [8.379, 9.507, 7.972], [5.456, 3.799, 1.064], [6.032, 4.07, 4.086], [0.013, 5.502, 10.196], [1.544, 1.879, 8.77], [10.122, 5.458, 5.25], [6.488, 8.135, 1.803], [10.647, 3.897, 7.842], [4.056, 7.893, 6.158], [4.458, 9.457, 3.676], [2.498, 5.473, 5.25], [0.683, 4.658, 2.597], [4.711, 1.598, 3.08], [6.333, 10.045, 10.348], [9.071, 1.469, 7.517], [3.608, 8.84, 0.717], [1.436, 7.154, 0.768], [0.778, 0.228, 6.284], [7.928, 3.422, 6.004], [9.35, 10.152, 5.241], [9.071, 6.769, 7.604], [0.622, 9.641, 1.664], [2.025, 0.399, 3.543], [6.947, 1.78, 0.629], [8.607, 10.432, 1.863]], "Ca": [[1.25, 8.049, 4.337], [3.585, 10.434, 8.374], [6.914, 7.411, 5.263], [3.237, 2.442, 6.077], [2.226, 2.408, 0.835], [5.578, 2.38, 8.447], [9.929, 2.729, 0.056], [7.645, 4.597, 9.173], [5.619, 7.173, 9.271], [8.125, 5.577, 2.164], [8.686, 7.655, 10.428], [6.202, 0.252, 5.641], [3.874, 5.911, 2.423], [3.131, 4.52, 9.442], [0.994, 7.535, 7.682], [9.731, 1.967, 3.507], [0.131, 10.161, 9.665]], "O": [[9.661, 3.979, 6.161], [6.707, 7.016, 0.495], [7.424, 7.544, 3.105], [7.124, 9.144, 9.115], [0.789, 7.968, 2.183], [5.571, 2.104, 1.663], [9.858, 9.645, 0.851], [1.007, 5.467, 1.044], [2.913, 8.537, 7.306], [8.006, 9.58, 6.247], [8.466, 1.328, 1.382], [2.735, 9.636, 3.637], [1.826, 0.995, 5.149], [4.92, 2.737, 4.384], [1.088, 2.789, 7.321], [7.119, 9.704, 1.119], [3.816, 4.178, 0.738], [6.747, 4.165, 7.035], [5.685, 5.445, 5.058], [0.126, 9.475, 5.667], [0.708, 1.384, 10.242], [1.414, 0.212, 7.93], [2.011, 9.625, 0.521], [9.698, 8.34, 8.21], [4.665, 0.955, 7.047], [0.245, 3.052, 2.055], [10.136, 5.282, 3.513], [9.243, 5.323, 0.056], [5.107, 8.947, 5.211], [9.158, 0.11, 8.562], [3.474, 4.698, 6.513], [3.223, 7.026, 4.837], [0.892, 6.044, 5.803], [5.143, 4.909, 8.752], [9.317, 2.895, 8.552], [4.748, 8.523, 2.161], [0.5, 0.154, 2.748], [3.053, 1.441, 2.624], [10.279, 5.634, 8.243], [8.777, 10.538, 3.629], [0.797, 4.045, 9.565], [9.96, 0.91, 6.006], [5.371, 0.086, 3.54], [6.899, 3.459, 0.075], [5.257, 7.011, 7.053], [3.214, 2.217, 9.222], [7.604, 1.787, 6.645], [2.149, 4.83, 3.622], [7.707, 3.477, 4.254], [5.916, 4.76, 2.447], [6.407, 0.907, 10.067], [7.686, 6.643, 8.567], [9.01, 6.663, 5.874], [4.688, 9.409, 10.295], [3.176, 7.148, 0.543], [0.588, 7.226, 10.054]]}}, "run_times": ["melt and quench on the learned potential PET-MAD-S 1.6 (with VASP's single points, to correct its pressure), 6 runs (99 to 101 atoms): 5,315 to 8,053 s each on 4 vCPUs (AMD EPYC, Intel Xeon).", "r²SCAN+rVV10 relaxation in VASP, 6 runs (99 to 101 atoms): 225 to 572 s each on 16 vCPUs (AMD EPYC, Intel Xeon).", "r²SCAN response to a field in VASP, 4 runs (99 to 101 atoms): 1,117 to 1,870 s each on 16 vCPUs (AMD EPYC, Intel Xeon).", "r²SCAN+rVV10 force constants in VASP, 4 runs (99 to 101 atoms): 457 to 739 s each on 16 vCPUs (AMD EPYC).", "r²SCAN+rVV10 elastic constants in VASP, 6 runs (99 to 101 atoms): 640 to 1,029 s each on 16 vCPUs (AMD EPYC, Intel Xeon).", "HSE06 levels in VASP, 4 runs (99 to 101 atoms): 104 to 206 s each on 16 vCPUs (AMD EPYC, Intel Xeon).", "r²SCAN optical spectrum in VASP, 4 runs (99 to 101 atoms): 386 to 525 s each on 16 vCPUs (AMD EPYC, Intel Xeon)."]}